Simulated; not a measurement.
{"formula": "BiCoF6", "space_group": "P-1", "property": "magnetic ordering temperature, exchange couplings and magnons", "method": {"name": "r²SCAN+U (U = 2.3 eV on Co) fit to collinear orders' energies, with a classical Monte Carlo", "program": "The DFT code and UppASD 6.0.2", "known_error": "On oxides and fluorides with a U it was mostly too low, and came within a quarter of the measured ordering temperature for 7 of 9 in our first test but only 1 of 11 in a second, where it gave 0.1 to 2 times the measured one, and it was far too high for a ferromagnetic iodide."}, "notes": ["These values belong to the calculated collinear order, which may well not be the real one, and another order would have others.", "The couplings are from the energies of collinear orders, with the relaxed crystal held. 17 runs were made, in cells of up to 32 atoms. The k-meshes have 24 to 48 points.", "The model leaves out anisotropy, which can hold a collinear order against a small gain.", "The Curie–Weiss temperature is much rougher than an ordering temperature, and can have the wrong sign where couplings compete.", "A coupling's neighbours are the number of such pairs that an atom of its first site has, on average.", "With the same couplings, quantum spins S would have mean-field and Curie–Weiss temperatures (S + 1)/S times as large as these classical ones.", "With a U the couplings and magnons may still be too strong. Classical spins order too low, which can hide that in the temperature.", "The values leave out spin–orbit coupling.", "The remaining notes are on the crystal's structure and ground state.", "In our tests on five chlorides and bromides, the gap in r²SCAN with a U was up to 1.5 eV too narrow. We have tested no fluoride, whose gap may be several eV too narrow.", "r²SCAN+U can choose the wrong magnetic order, or give one to a crystal that really has none.", "With a U, an order of the d orbitals can distort a crystal far more than it really does."], "caution": "Some of these results are doubtful; see the notes after them.", "structure": {"cell": {"a": 5.222, "b": 5.241, "c": 5.745, "alpha": 63.33, "beta": 63.3, "gamma": 60.85}, "sites": [["Bi", "1a", 0, 0, 0], ["Co", "1h", 0.5, 0.5, 0.5], ["F", "2i", 0.1308, 0.4212, 0.7293], ["F", "2i", 0.2794, 0.8718, 0.2689], ["F", "2i", 0.4158, 0.7186, 0.7319]], "relaxed_in": "r²SCAN+U (U = 2.3 eV on Co)", "starting_structure": "a calculated one, made by putting other elements into a structure from the Materials Project or the Crystallography Open Database and relaxing it with the learned potential PET-OMat"}, "values": {"neel_temperature_K": null, "mean_field_temperature_K": null, "curie_weiss_temperature_K": -45, "model_keeps_the_order": false, "magnon_bandwidth_meV": null, "mean_spins_with_what_they_induce_μB": {"Co": 4.0}, "chief_couplings": [{"pair": "Co–Co", "distance_Å": 5.22, "neighbours": 2, "spins": "opposed", "J_meV": -0.83}, {"pair": "Co–Co", "distance_Å": 5.24, "neighbours": 2, "spins": "opposed", "J_meV": -0.92}, {"pair": "Co–Co", "distance_Å": 5.3, "neighbours": 2, "spins": "parallel", "J_meV": -0.54}, {"pair": "Co–Co", "distance_Å": 5.75, "neighbours": 2, "spins": "opposed", "J_meV": -0.12}, {"pair": "Co–Co", "distance_Å": 5.78, "neighbours": 2, "spins": "parallel", "J_meV": -0.42}, {"pair": "Co–Co", "distance_Å": 5.78, "neighbours": 2, "spins": "parallel", "J_meV": -0.2}, {"pair": "Co–Co", "distance_Å": 7.77, "neighbours": 2, "spins": "opposed", "J_meV": -2.83}]}, "ground_state": {"method": "r²SCAN+U", "program": "dft", "energy_above_hull_meV_per_atom": 51, "magnetic_order": "antiferromagnetic"}, "notes_on_the_results": {"notes": ["They are fitted to E = −Σ J e·e over pairs of unit vectors, so a positive J favours parallel spins. There are 7 couplings, out to 7.8 Å, which take in those of longer bonds. The fit misses the energies by 0.01 meV per spin, where those energies span 9.4 meV per spin.", "All of one atom's couplings add up to: Co +7.09 meV. In such a sum each counts as positive where it favours this order. In the model, parallel spins lie 9.4 meV per spin above this order, with the structure held.", "Cooled in UppASD, the model ends in a spiral or canted state, 0.23 meV per spin below this order. That gain is 6.1% of the cooled state's energy. In that state the Co–Co pairs at 5.24 Å that are opposed in this order have a mean cosine of −0.50, and the Co–Co pairs at 5.30 Å that are parallel in this order have a mean cosine of −0.50.", "In a classical Monte Carlo (UppASD) the cooled state orders at 15 K, against 29 K in mean field. Since that state isn't the collinear order that was calculated, neither of its temperatures is given as a value.", "The remaining notes are on the crystal's structure and ground state.", "The crystal's relaxation began in space group R-3 with 8 atoms in the primitive cell, and didn't keep that symmetry."]}, "run_times": {"this_property": ["r²SCAN+U single point, 17 runs (spin-polarised): from 9 s (16 atoms, 48 k-points) to 31 s (32 atoms, 24 k-points) on 16 vCPUs, summing to 5.2 min.", "UppASD, classical Heisenberg Monte Carlo temperature scan with the model's ground state (2 spins and 14 couplings per cell, supercells of some thousands of spins): 37 s on 16 vCPUs (AMD EPYC).", "Together these used 94 vCPU-minutes."]}}